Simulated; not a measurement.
{"formula": "KNaLi2(SO4)2", "space_group": "P2_12_12_1", "property": "refractive index and optical absorption", "method": {"name": "r²SCAN by independent particles, moved to HSE06's gap, without excitons, local fields, phonons or spin–orbit coupling", "program": "dft", "known_error": "In our tests on 54 crystals with direct gaps over 1.2 eV, it missed the refractive index measured below the gap by 3% on average, while Abbe numbers were about a quarter too high, and absorption near the edge was often only half the measured."}, "notes": ["The onsets share the error of HSE06's gap. In our tests on 19 crystals other than halides to which it gave over 6 eV, HSE06 missed the measured gap, mostly an edge of absorption, by 0.65 eV on average, and was usually too narrow.", "The remaining notes are on the crystal's structure and ground state.", "The gap in r²SCAN is typically 20 to 30% too narrow, by our tests."], "structure": {"cell": {"a": 4.918, "b": 7.747, "c": 18.937}, "sites": [["K", "4a", 0.0014, 0.0539, 0.072], ["Na", "4a", 0.0169, 0.2524, 0.2746], ["Li", "4a", 0.0068, 0.7457, 0.9097], ["Li", "4a", 0.0363, 0.1014, 0.8604], ["S", "4a", 0.0091, 0.549, 0.0589], ["S", "4a", 0.0342, 0.9675, 0.7077], ["O", "4a", 0.0189, 0.0702, 0.5183], ["O", "4a", 0.1078, 0.2004, 0.4042], ["O", "4a", 0.1335, 0.8091, 0.6718], ["O", "4a", 0.1317, 0.8897, 0.419], ["O", "4a", 0.1323, 0.1209, 0.6682], ["O", "4a", 0.1523, 0.9731, 0.7795], ["O", "4a", 0.1955, 0.4628, 0.5763], ["O", "4a", 0.2336, 0.532, 0.2896]], "relaxed_in": "r²SCAN", "starting_structure": "a calculated one from the Materials Project"}, "values": {"refractive_index_at_long_wavelengths": 1.52, "electronic_permittivity": 2.3, "refractive_index_at_589_nm": 1.53, "refractive_index_at_589_nm_by_polarisation": {"along a": 1.53, "along b": 1.52, "along c": 1.52}, "birefringence_at_long_wavelengths": 0.004, "birefringence_at_589_nm": 0.004, "abbe_number": 87, "onset_of_direct_absorption_at_1_per_μm_eV": 8.67, "onset_above_band_gap_eV": 1.32, "onset_of_direct_absorption_at_10_per_μm_eV": 9.49, "direct_absorption_at_589_nm_per_μm": 0, "efficiency_of_an_ideal_solar_cell_0.5_μm_thick_by_direct_absorption_percent": 0.0}, "ground_state": {"method": "r²SCAN", "program": "dft", "energy_above_hull_meV_per_atom": 0, "magnetic_order": "none"}, "notes_on_the_results": {"notes": ["Every transition is moved up by 1.15 eV, which makes the least direct gap 7.36 eV, as in HSE06. That is also its band gap, to within 0.02 eV.", "The transition across r²SCAN's least direct gap, at Γ, is forbidden or nearly so: its Kane energy 2|p|²/m is under 0.01 eV. The first transition at that point whose mean Kane energy is 1 eV or more lies 1.80 eV higher.", "Direct absorption that is under 1 per μm, but can still matter in a thick piece, begins at the least direct gap of 7.36 eV.", "Some polarisation reaches 1 per μm at 8.52 eV, and at 8.78 eV all of them do, a spread of 0.26 eV. By axis, it is first reached at 8.61 eV along a, 8.78 eV along b and 8.52 eV along c.", "Up to 14 eV, the mean ε₂, smoothed by 0.1 eV, has a peak of 3.0 at 11.5 eV."]}, "run_times": {"this_property": ["HSE06 single point with band energies (56 atoms, 8 k-points, bands at 4 k-points): 43 s on 32 vCPUs (AMD EPYC).", "r²SCAN single point with independent-particle optics (56 atoms, 24 k-points, 12-point k-mesh for the optics, 337 bands, k·p interpolation between the k-points): 58 s on 16 vCPUs (AMD EPYC).", "r²SCAN single point with independent-particle optics (56 atoms, 24 k-points, 1 k-point for the optics, 110 empty bands): 45 s on 16 vCPUs (AMD EPYC).", "Together these used 50 vCPU-minutes."]}}